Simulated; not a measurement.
{"material": "amorphous SiO₂/largely crystalline HfO₂ with an oxide layer of 50% Ge and 50% In", "family": "dipole layers between amorphous silica and largely crystalline hafnia", "design": {"dopant": "In", "codopant": "Ge", "share": 50}, "added_cations_1e14_per_cm2": {"Ge": 3.63, "In": 3.63}, "method": "Learned potentials made this structure. NEP89 quenched the two films, and PET-MAD relaxed them, and then, with every mass set to 25 u, melted the middle of the stack at 5000 K, held it at 3200 K for 4.5 ps, cooled it to 1400 K in 9 ps and then to 100 K, and relaxed it. r²SCAN at 500 eV (PAW, Γ point, dipole correction) then relaxed it for up to 12 steps, towards 0.12 eV/Å. Atoms tagged 0 stayed where the potentials put them, and those tagged 2 moved as one body. The undoped stacks' and crystalline oxides' values were calculated beforehand in the DFT code, with the same PAW files. A threshold shift is the vacuum step of a blank, which is the same stack with a layer of HfO₂, less this stack's.", "check_against_measurements": "This method missed its check: for six elements, differences between mean shifts were 0.32 V off, where 0.25 was allowed and predicting no change gives 0.44. That supports a large change's direction, and not its size. The other quantities are unchecked. No measured shift was compared for Ge. No measured shift was compared for In.", "limits": "There is no silicon channel, gate metal or fixed charge, and the layer was put at the interface by hand. The potentials have no explicit long-range electrostatics. PET-MAD's energies favour large dipoles more than r²SCAN's do, so it probably exaggerates differences between layers. The slab's free faces can set its gap. The melt's height is fixed by an assumed volume for each oxide, which the added thickness mostly repeats.", "note": "This is one small glass. Its step scatters from glass to glass by 0.6 to 1.2 V, depending on the layer, so only the mean of many is a prediction. A state's shares are as the DFT code divides it among the atoms, and another division would give other shares.", "zero_of_the_shifts": "The blank only adds HfO₂ to HfO₂, which should shift nothing, yet its vacuum step lies 0.26 ± 0.05 V from that of the stack with no layer, for an unknown cause. So the zero of these shifts is unsure by about that much, and those from the blank were mostly more negative than the measured ones. This layer's mean shift is negative from the blank and positive from the stack with no layer, so the calculation doesn't show which way it moves a threshold.", "threshold_shift_of_all_cells_V": {"mean": -0.031, "standard_error": 0.067, "cells": 126, "mean_from_the_stack_with_no_layer": 0.234}, "r2SCAN": {"vacuum_step_hafnia_less_silica_eV": -1.357, "slab_gap_eV": 3.115, "highest_filled_state_shares": {"O": 0.94, "Si": 0.0, "Hf": 0.04, "Ge": 0.0, "In": 0.01}, "lowest_empty_state_shares": {"O": 0.56, "Si": 0.04, "Hf": 0.03, "Ge": 0.03, "In": 0.33}, "threshold_shift_V": -0.039, "largest_force_left_eV_per_angstrom": 0.111, "dopants": {"Ge": {"effective_coordination_number": 4.65, "oxygen_bond_angstrom": 1.798, "share_of_its_oxygens_on_Si": 0.35, "share_of_its_oxygens_on_Hf": 0.59}, "In": {"effective_coordination_number": 4.42, "oxygen_bond_angstrom": 2.106, "share_of_its_oxygens_on_Si": 0.41, "share_of_its_oxygens_on_Hf": 0.59}}, "Si_O_Si_bridges": 39, "oxygens_on_one_Si": 19, "O_O_bonds": 0}, "structure_from_the_learned_potentials": {"cell_angstrom": [10.5, 10.5, 29.0], "elements": "O O Si O Si O O O O O Si Si O O O O O O O Si O O Si O O O O O Si O O O O Si O Si O Si O O Si O O O Si O O O Si O Si Si Si Si Si O O O O O O O O O Si Si Si Si O Si O Si O O O Hf O O O O O O O Hf Hf O O O O O Hf Hf O O O O O O Hf Hf O O Hf O Hf O O Hf Hf O Hf Hf O O Hf O Hf O O Hf O O O O O O Hf O Hf O O Hf O O O Hf O Hf Hf O O Hf Hf O O O O O O Ge Ge O In Ge Ge O O O In O O O In O O In", "tags": "1110110010000111110001001100101010111010100110110100000000110000011111112122121211122221112122111121111112211221122212222121222211221112112221121111111111111111111111", "positions_angstrom": [[1.857, 10.33, 18.188], [10.228, 4.043, 9.249], [1.788, 0.657, 9.368], [2.556, 7.418, 8.634], [1.51, 1.511, 15.583], [8.963, 5.274, 11.753], [2.048, 0.667, 7.807], [3.734, 3.728, 5.873], [1.644, 9.589, 9.722], [0.396, 8.59, 7.589], [4.088, 7.032, 8.283], [5.14, 9.681, 6.754], [4.251, 5.845, 7.196], [1.243, 0.166, 14.532], [6.644, 1.985, 13.139], [9.786, 6.4, 15.147], [0.34, 7.588, 10.224], [2.267, 7.674, 12.106], [7.866, 5.01, 7.484], [4.957, 4.532, 6.558], [5.914, 10.472, 7.956], [8.051, 0.097, 9.442], [1.022, 4.642, 8.447], [4.654, 8.32, 7.493], [6.341, 2.007, 10.521], [6.229, 8.936, 10.037], [7.579, 8.41, 7.785], [7.849, 2.363, 8.223], [10.417, 10.241, 13.619], [9.134, 9.117, 5.712], [0.776, 3.119, 11.51], [1.551, 3.405, 7.535], [7.293, 4.437, 9.764], [1.189, 8.236, 8.937], [3.921, 9.2, 15.176], [0.744, 8.011, 11.757], [5.736, 0.619, 15.28], [7.139, 3.821, 8.303], [2.198, 4.875, 9.546], [9.204, 5.132, 5.341], [10.306, 2.755, 10.221], [6.347, 9.361, 5.679], [3.873, 10.435, 6.081], [0.306, 1.343, 16.65], [5.297, 9.752, 15.969], [7.524, 7.031, 5.598], [4.942, 8.07, 12.121], [0.366, 1.43, 9.53], [2.306, 0.413, 6.223], [2.918, 1.382, 10.199], [7.704, 5.474, 5.936], [7.001, 9.549, 8.779], [0.225, 5.644, 5.729], [2.143, 3.384, 5.993], [7.676, 8.526, 6.159], [5.615, 3.677, 7.774], [6.231, 4.824, 5.529], [2.024, 1.841, 5.49], [4.802, 6.753, 9.7], [7.515, 6.748, 13.658], [0.423, 7.21, 5.273], [0.58, 5.734, 7.322], [1.295, 9.807, 5.557], [1.266, 4.502, 5.164], [0.193, 8.676, 5.997], [5.688, 7.623, 10.765], [0.14, 7.744, 14.841], [7.729, 1.655, 9.74], [10.437, 7.125, 12.961], [7.441, 5.185, 11.159], [4.336, 3.012, 12.037], [5.92, 2.788, 11.939], [9.133, 6.819, 22.001], [9.619, 2.38, 18.782], [7.383, 9.571, 23.775], [5.636, 8.282, 23.395], [7.282, 0.009, 19.779], [2.138, 4.299, 21.811], [5.584, 7.715, 18.159], [3.887, 1.889, 23.834], [9.072, 4.246, 14.113], [4.893, 10.07, 17.549], [6.363, 8.577, 15.58], [9.14, 3.04, 23.399], [0.385, 0.455, 22.301], [5.641, 4.29, 21.815], [0.389, 1.889, 23.828], [3.817, 8.041, 20.018], [7.811, 2.667, 16.247], [7.399, 2.882, 19.901], [9.134, 8.283, 23.394], [9.018, 9.032, 19.807], [3.88, 9.573, 23.769], [7.384, 7.131, 23.822], [3.957, 0.125, 20.009], [5.565, 2.181, 18.194], [5.575, 5.197, 18.313], [7.43, 5.402, 20.178], [7.385, 5.7, 22.295], [3.743, 1.353, 18.398], [7.293, 7.979, 20.033], [3.857, 2.838, 19.868], [5.56, 9.179, 19.603], [1.822, 2.334, 18.666], [2.014, 9.056, 19.769], [3.882, 7.133, 23.821], [3.885, 4.328, 23.767], [2.2, 4.122, 19.644], [7.466, 1.368, 14.794], [0.381, 9.574, 23.766], [3.884, 5.702, 22.295], [7.213, 6.528, 18.455], [2.667, 7.979, 17.744], [7.389, 1.887, 23.836], [3.886, 0.455, 22.307], [0.387, 4.33, 23.763], [3.923, 6.518, 18.563], [5.639, 9.541, 21.817], [2.136, 6.821, 21.997], [5.64, 3.037, 23.402], [2.138, 1.569, 22.013], [8.487, 8.105, 17.839], [5.635, 6.815, 22.005], [9.555, 10.344, 18.278], [2.133, 9.545, 21.811], [9.137, 4.294, 21.812], [2.138, 3.041, 23.397], [5.638, 1.566, 22.02], [2.247, 9.299, 16.409], [8.813, 5.148, 18.04], [9.136, 1.569, 22.015], [7.387, 0.452, 22.308], [0.386, 4.942, 20.139], [0.298, 8.118, 19.826], [2.895, 1.036, 16.291], [2.134, 8.285, 23.391], [7.06, 5.999, 16.282], [5.621, 3.788, 19.717], [0.384, 5.704, 22.289], [7.39, 4.327, 23.77], [9.129, 9.544, 21.815], [9.073, 4.098, 19.734], [3.623, 7.856, 13.555], [0.386, 7.134, 23.817], [1.774, 7.862, 14.763], [0.368, 9.577, 12.209], [0.23, 8.565, 16.422], [1.417, 2.825, 14.686], [3.858, 5.377, 20.245], [9.062, 5.96, 13.396], [6.378, 6.92, 14.983], [9.427, 1.046, 13.622], [10.424, 2.922, 13.328], [9.189, 9.35, 16.845], [0.44, 1.166, 18.513], [0.497, 0.309, 20.198], [2.549, 5.173, 18.056], [6.531, 4.298, 12.133], [7.617, 1.539, 18.266], [6.969, 6.706, 11.048], [8.123, 10.494, 16.167], [4.752, 6.521, 14.477], [8.595, 4.585, 16.118], [8.847, 2.317, 10.755], [9.65, 9.025, 14.382], [2.922, 3.336, 10.679]]}, "structure_after_r2SCAN": {"cell_angstrom": [10.5, 10.5, 29.0], "elements": "O O Si O Si O O O O O Si Si O O O O O O O Si O O Si O O O O O Si O O O O Si O Si O Si O O Si O O O Si O O O Si O Si Si Si Si Si O O O O O O O O O Si Si Si Si O Si O Si O O O Hf O O O O O O O Hf Hf O O O O O Hf Hf O O O O O O Hf Hf O O Hf O Hf O O Hf Hf O Hf Hf O O Hf O Hf O O Hf O O O O O O Hf O Hf O O Hf O O O Hf O Hf Hf O O Hf Hf O O O O O O Ge Ge O In Ge Ge O O O In O O O In O O In", "tags": "1110110010000111110001001100101010111010100110110100000000110000011111112122121211122221112122111121111112211221122212222121222211221112112221121111111111111111111111", "positions_angstrom": [[1.785, 9.69, 18.14], [10.226, 4.041, 9.247], [1.765, 0.642, 9.364], [2.556, 7.418, 8.634], [1.462, 0.986, 15.576], [8.957, 5.077, 11.657], [2.048, 0.667, 7.807], [3.734, 3.728, 5.873], [1.589, 9.582, 9.734], [0.396, 8.59, 7.589], [4.088, 7.032, 8.283], [5.14, 9.681, 6.754], [4.251, 5.845, 7.196], [1.217, -0.301, 14.48], [6.569, 1.802, 13.172], [9.836, 5.919, 15.062], [0.363, 7.432, 10.142], [2.301, 7.277, 11.996], [7.866, 5.01, 7.484], [4.957, 4.532, 6.558], [5.914, 10.472, 7.956], [8.065, 0.087, 9.426], [1.022, 4.642, 8.447], [4.654, 8.32, 7.493], [6.35, 1.922, 10.545], [6.273, 8.899, 10.05], [7.579, 8.41, 7.785], [7.849, 2.363, 8.223], [10.386, 9.8, 13.589], [9.134, 9.117, 5.712], [0.781, 3.075, 11.524], [1.551, 3.405, 7.535], [7.193, 4.39, 9.772], [1.189, 8.236, 8.937], [3.894, 8.733, 15.094], [0.77, 7.642, 11.708], [5.713, 0.11, 15.21], [7.139, 3.821, 8.303], [2.198, 4.852, 9.552], [9.204, 5.132, 5.341], [10.307, 2.759, 10.223], [6.347, 9.361, 5.679], [3.873, 10.435, 6.081], [0.255, 0.736, 16.618], [5.271, 9.239, 15.894], [7.524, 7.031, 5.598], [4.958, 7.973, 12.121], [0.357, 1.435, 9.514], [2.306, 0.413, 6.223], [2.9, 1.34, 10.213], [7.704, 5.474, 5.936], [7.001, 9.549, 8.779], [0.225, 5.644, 5.729], [2.143, 3.384, 5.993], [7.676, 8.526, 6.159], [5.615, 3.677, 7.774], [6.231, 4.824, 5.529], [2.024, 1.841, 5.49], [4.826, 6.738, 9.68], [7.585, 6.39, 13.637], [0.423, 7.21, 5.273], [0.58, 5.734, 7.322], [1.295, 9.807, 5.557], [1.266, 4.502, 5.164], [0.193, 8.676, 5.997], [5.722, 7.575, 10.757], [0.161, 7.28, 14.74], [7.733, 1.638, 9.736], [10.496, 6.721, 12.907], [7.404, 5.087, 11.178], [4.327, 2.95, 12.036], [5.905, 2.667, 11.974], [9.03, 6.053, 21.919], [9.54, 1.725, 18.74], [7.28, 8.806, 23.692], [5.533, 7.517, 23.312], [7.187, -0.672, 19.73], [2.034, 3.533, 21.729], [5.496, 7.071, 18.068], [3.784, 1.123, 23.751], [9.072, 3.806, 13.981], [4.825, 9.465, 17.47], [6.324, 8.053, 15.54], [9.036, 2.274, 23.317], [0.282, -0.311, 22.218], [5.538, 3.525, 21.732], [0.286, 1.123, 23.746], [3.728, 7.337, 19.932], [7.785, 2.154, 16.158], [7.319, 2.211, 19.805], [9.031, 7.518, 23.311], [8.964, 8.364, 19.698], [3.777, 8.807, 23.687], [7.281, 6.366, 23.739], [3.864, -0.577, 19.945], [5.499, 1.534, 18.123], [5.497, 4.551, 18.197], [7.311, 4.71, 20.078], [7.282, 4.934, 22.212], [3.666, 0.708, 18.361], [7.241, 7.291, 19.921], [3.786, 2.181, 19.79], [5.48, 8.489, 19.542], [1.729, 1.657, 18.674], [1.935, 8.357, 19.676], [3.779, 6.368, 23.738], [3.782, 3.563, 23.684], [2.113, 3.462, 19.563], [7.412, 0.912, 14.703], [0.278, 8.809, 23.683], [3.78, 4.936, 22.212], [7.128, 5.884, 18.347], [2.63, 7.353, 17.632], [7.286, 1.121, 23.753], [3.783, -0.311, 22.224], [0.284, 3.564, 23.68], [3.839, 5.841, 18.457], [5.536, 8.776, 21.734], [2.033, 6.056, 21.914], [5.536, 2.272, 23.319], [2.035, 0.804, 21.93], [8.404, 7.495, 17.696], [5.532, 6.05, 21.922], [9.455, 9.72, 18.195], [2.03, 8.779, 21.729], [9.034, 3.528, 21.729], [2.035, 2.275, 23.315], [5.535, 0.8, 21.937], [2.231, 8.738, 16.363], [8.74, 4.537, 17.951], [9.033, 0.804, 21.933], [7.284, -0.314, 22.226], [0.296, 4.262, 20.068], [0.22, 7.415, 19.704], [2.844, 0.508, 16.286], [2.031, 7.52, 23.308], [6.99, 5.418, 16.157], [5.552, 3.131, 19.612], [0.281, 4.938, 22.207], [7.287, 3.562, 23.687], [9.026, 8.779, 21.732], [8.977, 3.448, 19.64], [3.635, 7.464, 13.463], [0.282, 6.368, 23.734], [1.791, 7.407, 14.677], [0.382, 9.184, 12.183], [0.203, 8.054, 16.334], [1.346, 2.339, 14.734], [3.772, 4.693, 20.147], [9.101, 5.543, 13.353], [6.367, 6.422, 14.885], [9.391, 0.602, 13.555], [10.453, 2.456, 13.281], [9.108, 8.769, 16.724], [0.35, 0.506, 18.463], [0.368, -0.43, 20.121], [2.461, 4.501, 17.957], [6.553, 4.161, 12.175], [7.546, 0.862, 18.184], [6.968, 6.622, 11.075], [8.083, 9.983, 16.082], [4.76, 6.07, 14.278], [8.59, 4.063, 15.999], [8.853, 2.288, 10.754], [9.63, 8.56, 14.317], [2.928, 3.296, 10.661]]}, "run_times": ["melt and quench of 2 cells with the learned potential PET-MAD, 64 runs (166 atoms): 2,093 to 8,731 s each on 4 vCPUs (AMD EPYC, Intel Xeon).", "r²SCAN relaxation, 128 runs (166 atoms): 123 to 1,197 s each on 16 vCPUs (AMD EPYC, Intel Xeon).", "HSE06 single point, 4 runs (166 atoms): 577 to 977 s each on 16 vCPUs (AMD EPYC, Intel Xeon)."]}